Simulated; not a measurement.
{"formula": "RbTaCl6", "space_group": "C2/c", "property": "orbital make-up of the electronic states", "method": {"name": "r²SCAN+rVV10, with Löwdin's projections of the states", "program": "our DFT code", "known_error": "In our tests on 61 crystals, our DFT code and VASP agreed within 0.05 eV on a centre and 1 point on a share nine times in ten, but another choice of orbitals often changes a share by 10 to 60% of itself, and typically moves a centre by 0.1 eV, or by 0.3 for an early metal's d and 0.7 for a metal's p."}, "notes": ["Our DFT code projects the states on free atoms' orbitals, made orthogonal by Löwdin's method, and our own script averages over energy, so counts and shares are approximate.", "A shell's centre is the mean energy of the middle 80% of its filled states, over all its element's atoms, and its marks are the means around their 10% and 90% points. Its count includes its share of the bonds, so a formally empty shell has one too.", "Energies are from the valence-band top, and states are counted down to −17 eV. A shell may have gaps between its marks, so its centre is a mean and needn't be a level. Weight in a distant band can pull a mark far out, and the centre too.", "The shares of the highest filled and the lowest empty state are means over any states that are degenerate with them. Those within 0.3 eV can differ, since a flatter band nearby can outweigh that state.", "The rest of the states lies in shells that aren't named, such as most elements' outer s, or in no orbital, as between the atoms. Most metals' empty p shells aren't projected on, so their neighbours' counts and shares take in part of that weight.", "These states are calculated without spin–orbit coupling, which would split Rb 4p and Ta 5d.", "The remaining notes are on the crystal's structure and ground state.", "The gap of a halide in r²SCAN+rVV10 is typically 25 to 35% too narrow, by our tests."], "structure": {"cell": {"a": 11.859, "b": 6.144, "c": 11.963, "beta": 101.55}, "sites": [["Rb", "4e", 0, 0.0983, 0.25], ["Ta", "4c", 0.25, 0.25, 0], ["Cl", "8f", 0.0782, 0.4004, 0.8945], ["Cl", "8f", 0.147, 0.0618, 0.5351], ["Cl", "8f", 0.214, 0.413, 0.1678]], "relaxed_in": "r²SCAN+rVV10", "starting_structure": "a calculated one from the Materials Project"}, "values": {"filled_shells": {"Rb 4p": {"electrons_per_atom": 6.0, "centre_eV": -8.53, "lower_mark_eV": -8.6, "upper_mark_eV": -8.5}, "Ta 5d": {"electrons_per_atom": 3.2, "centre_eV": null, "lower_mark_eV": null, "upper_mark_eV": -2.1}, "Cl 3p": {"electrons_per_atom": 5.4, "centre_eV": -1.53, "lower_mark_eV": -3.3, "upper_mark_eV": -0.2}}, "shares_within_0.3_eV_of_the_valence_band_top_percent": {"Cl 3p": 99, "the rest": 1}, "shares_within_0.3_eV_of_the_conduction_band_bottom_percent": {"Ta 5d": 70, "Cl 3p": 25, "the rest": 5}, "shares_of_the_highest_filled_state_percent": {"Cl 3p": 99, "Ta 5d": 1}, "shares_of_the_lowest_empty_state_percent": {"Ta 5d": 71, "Cl 3p": 19, "the rest": 10}}, "ground_state": {"method": "r²SCAN+rVV10", "program": "our DFT code", "energy_above_hull_meV_per_atom": 0, "magnetic_order": "none"}, "notes_on_the_results": {"notes": ["Part of Ta 5d lies far down, among the s bands, which pull its lower mark down to −12.1 eV, and can pull its centre too, which comes out at −3.66 eV, so neither is given as a value.", "The highest energy at which Rb 4p holds most of the states is −8.48 eV, and the next band begins 4.45 eV above that."]}, "run_times": {"this_property": ["Our DFT code, r²SCAN+rVV10 single point with density of states (16 atoms, 75 k-points, 500-point k-mesh for the density of states): 33 s on 16 vCPUs (AMD EPYC)."]}}